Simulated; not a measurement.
{"material": "amorphous LaAlO₃", "defect": "Ge in place of La", "method": "These results are calculated by density functional theory, in the hybrid HSE06 unless a key names another functional. The film is modelled by 6 periodic cells, with no surface, which were chosen from 8 for a low energy and a wide gap. First the learned potential PET-MAD-S 1.6 quenched them from the melt at about 60 K/ps, with springs to keep hot anions from pairing. r²SCAN then aged each by keeping whichever of over 100 local disturbances lowered it, and r²SCAN+rVV10 relaxed it to zero stress. Plain r²SCAN then relaxed its atoms once more. Each site is a random La atom of a cell. The film only relaxes about the defect, and isn't melted or annealed with it, so an impurity that was there during growth may be bonded otherwise. Our plane-wave PAW DFT code relaxed each charge at fixed volume and spin, first in r²SCAN (500 eV) from distorted starts and from the neighbouring charges' structures, and then in HSE06 (450 eV) from the best of those, at the k-point (¼, ¼, ¼), with Γ too for the band edges. Spin–orbit coupling and zero-point motion are left out. Charged cells have Kumagai and Oba's correction, and vertical levels that of Gake et al., both in our own code, with the film's dielectric constants from perturbation theory in r²SCAN, at Γ in one to three of its cells.", "known_error": "In our tests, mostly on vacancies, H and main-group guests in oxides and nitrides, a site's thermodynamic level in HSE06 moved by 0.05 eV in VASP at the same structures (root mean square), by 0.2 in a cell four times as large, and by 0.2 with 60% more starts, which moved a mean of six sites by 0.1. Most hardly moved, and a few by 1 eV or more. Those starts moved HSE06's vertical levels by 0.4 eV, and formation energies in both HSE06 and r²SCAN by 0.2, apart from two sites in Si₃N₄. Where we compared them, HSE06's gaps of such cells lay from about 1.5 eV under measured ones (SiO₂ and AlN) to about 1 over (Nb₂O₅), so whether a level near an edge is in a real film's gap isn't settled.", "check_against_measurements": "In HSE06, eleven vertical levels in amorphous oxides were 0.9 eV from measured absorption, photoemission and detrapping energies (root mean square), which misses our bar of 0.6, though an absorption also has the attraction that these leave out. The error in a change was 1.2 eV, against 2.1 for predicting none. HSE06's thermodynamic levels in two silicate glasses failed against redox potentials in melts: under 80% of pairs were in order, and changes were worse than predicting none. A melt compensates each charge and these cells don't, and the errors follow the defect's charge, by about 1 eV for each unit.", "definitions": "A level is the Fermi level at which two relaxed charges are equal in energy, whatever barrier lies between them. A vertical level keeps the atoms of its first charge, and has no attraction between electron and hole. Each method's edges are its own highest filled and lowest empty levels of the same cell with nothing added. They can be tail states, and they and the film's own traps can lie on the miscoordinated atoms that a fast quench leaves. U is the level at which a charge gains an electron less that at which it loses one. It is given only at sites where every carrier is on or beside the defect, and the spin on the Ge changes in both steps with no bond between anions made or broken, so its mean needn't be the difference of the mean levels. A carrier counts as spread if under about half of it lies in a sphere of 15 atoms' volume. So small a cell can't hold a shallow, hydrogen-like state. A state with no unpaired electron is spin-restricted. Each method has its own state of each charge, which is the lowest that it found, except that one with a spread carrier has to be 0.7 eV lower to count, and one with a carrier trapped elsewhere 0.5 eV. Charges that weren't tried can be lower, as the film itself can trap further carriers. A bond is any contact within 0.45 Å of the covalent radii's sum that no third atom bridges at over 80°. Formation energies have the Fermi level at the method's own valence edge, and exchange atoms with Ge and double hcp La. They leave out what the glass itself gained, where undoing the defect shows a gain. If the Ge held all the change, its formal valence would be the charge plus 3. An atom's spin or share is that in its Voronoi cell.", "charges_tried": ["+1", "0", "−1"], "site": "4 of 6", "place_angstrom": [6.25, 5.96, 11.46], "bonds_of_the_La_that_was_there_in_r2scan": "O at 2.26, O at 2.37, O at 2.42, O at 2.68, O at 2.71, O at 2.80, O at 2.90, O at 3.06 Å", "the_host_cells_atoms_by_number_of_bonds_in_r2scan": {"Al": {"4": 18, "5": 3}, "La": {"5": 1, "6": 6, "7": 10, "8": 4}, "O": {"3": 24, "4": 37, "5": 2}}, "structure_before_relaxing_made_from_the_r2scan_host": {"lattice_angstrom": [[11.902, 0.351, 0.035], [0.346, 11.219, -0.423], [0.026, -0.409, 11.36]], "positions_angstrom": {"Al1": [9.3, 8.89, 8.03], "Al2": [11.75, 7.16, 7.25], "Al3": [11.86, 4.49, 6.2], "Al4": [4.35, 1.67, 6.8], "Al5": [8.43, 8.56, 0.82], "Al6": [2.98, 4.96, 9.39], "Al7": [7.0, 9.37, 9.69], "Al8": [3.85, 4.18, 2.3], "Al9": [6.9, 2.57, 5.66], "Al10": [3.5, 7.81, 3.26], "Al11": [11.81, 8.93, 9.89], "Al12": [4.44, 10.61, 8.64], "Al13": [4.52, 2.49, 10.44], "Al14": [7.47, 3.2, 0.11], "Al15": [6.92, 3.77, 2.6], "Al16": [9.24, 3.97, 4.76], "Al17": [11.14, 1.96, 3.05], "Al18": [2.06, 10.48, 10.51], "Al19": [3.44, 1.39, 0.8], "Al20": [4.9, 1.44, 3.65], "Al21": [9.99, 2.93, 9.36], "La22": [5.13, 9.78, 1.43], "La23": [1.77, 1.89, 4.65], "La24": [2.36, 7.33, 0.39], "La25": [8.06, 5.72, 7.54], "La26": [3.8, 4.68, 5.91], "La27": [9.76, 8.42, 4.97], "La28": [6.03, 10.13, 5.41], "La29": [9.62, 0.05, 11.1], "La30": [11.67, 9.86, 2.2], "La31": [1.97, 9.15, 6.77], "La32": [8.18, 0.57, 3.15], "La33": [9.5, 5.98, 2.02], "La34": [11.05, 5.88, 10.09], "La35": [5.01, 7.25, 8.21], "La36": [10.38, 0.74, 6.16], "La37": [7.34, 1.38, 8.5], "La38": [1.22, 1.65, 8.37], "La39": [0.93, 6.02, 3.69], "La40": [6.2, 6.78, 4.0], "La41": [1.05, 3.59, 0.58], "O42": [6.67, 6.02, 9.24], "O43": [5.27, 9.36, 9.53], "O44": [6.36, 11.12, 3.05], "O45": [8.87, 2.27, 10.58], "O46": [7.46, 8.31, 5.11], "O47": [4.96, 0.54, 7.99], "O48": [7.23, 2.28, 1.58], "O49": [0.37, 2.91, 2.79], "O50": [3.19, 5.73, 7.82], "O51": [6.2, 2.88, 10.28], "O52": [7.64, 4.69, 0.99], "O53": [12.26, 10.57, 10.26], "O54": [4.11, 6.01, 10.33], "O55": [9.74, 10.0, 6.77], "O56": [2.66, 10.66, 8.82], "O57": [8.08, 4.72, 3.63], "O58": [3.86, 3.14, 0.79], "O59": [9.28, 10.05, 1.13], "O60": [11.23, 5.34, 0.81], "O61": [9.39, 4.5, 8.97], "O62": [1.52, 5.15, 10.35], "O63": [2.8, 2.41, 6.84], "O64": [12.05, 8.43, -0.02], "O65": [2.43, 5.17, 1.93], "O66": [9.97, 7.36, 7.38], "O67": [11.64, 3.03, 9.91], "O68": [3.3, 3.22, 9.47], "O69": [9.7, 1.56, 8.29], "O70": [3.51, 6.43, 4.32], "O71": [8.2, 3.64, 6.13], "O72": [6.38, 2.58, 3.97], "O73": [10.9, 7.7, 3.02], "O74": [7.8, 10.93, 9.62], "O75": [3.91, 0.74, 2.31], "O76": [11.94, 5.48, 7.62], "O77": [9.17, 7.18, 0.04], "O78": [2.93, 9.75, 0.13], "O79": [1.45, 4.36, 5.23], "O80": [5.48, 4.82, 2.44], "O81": [4.25, 0.88, 5.23], "O82": [11.83, 2.78, 6.47], "O83": [4.68, 8.94, 3.89], "O84": [0.63, 7.84, 8.44], "O85": [10.08, 10.42, 3.91], "O86": [5.85, 6.05, 6.28], "O87": [10.1, 9.11, 9.56], "O88": [4.31, 0.71, 10.6], "O89": [1.86, 8.15, 2.77], "O90": [4.45, 7.54, 1.73], "O91": [7.6, 8.51, 8.27], "O92": [3.75, 3.02, 3.64], "O93": [6.97, 8.97, -0.08], "O94": [0.71, -0.14, 6.87], "O95": [4.27, 9.36, 7.08], "O96": [5.56, 2.94, 6.74], "O97": [7.63, 7.64, 2.16], "O98": [1.78, 1.26, 0.33], "O99": [10.35, 1.06, 1.81], "O100": [12.06, 0.73, 3.94], "O101": [12.3, 7.82, 5.73], "O102": [7.41, 0.93, 6.06], "O103": [10.54, 5.09, 5.1], "O104": [9.74, 2.4, 4.11], "Ge105": [6.25, 5.96, 11.46]}}, "gap_in_hse06_ev": 5.37, "gap_in_r2scan_ev": 4.31, "levels": [{"charges": "+1/0", "above_valence_edge_in_hse06_ev": 4.33, "below_conduction_edge_in_hse06_ev": 1.05, "above_valence_edge_in_r2scan_ev": 3.3}, {"charges": "0/−1", "above_valence_edge_in_hse06_ev": 2.61, "below_conduction_edge_in_hse06_ev": 2.77, "above_valence_edge_in_r2scan_ev": 1.8}, {"charges": "+1/−1", "above_valence_edge_in_hse06_ev": 3.47, "below_conduction_edge_in_hse06_ev": 1.91, "above_valence_edge_in_r2scan_ev": 2.55}], "vertical_levels": [{"from_charge": "0", "to_charge": "+1", "above_valence_edge_in_hse06_ev": 0.62, "below_conduction_edge_in_hse06_ev": 4.75}, {"from_charge": "0", "to_charge": "−1", "above_valence_edge_in_hse06_ev": 4.26, "below_conduction_edge_in_hse06_ev": 1.11}, {"from_charge": "−1", "to_charge": "0", "above_valence_edge_in_hse06_ev": 1.07, "below_conduction_edge_in_hse06_ev": 4.3}], "u_by_charge_in_hse06_ev": {"0": -1.72}, "states_in_hse06": [{"charge": "+1", "unpaired_electrons": 0, "lowest_of_the_charges_tried_at_fermi_levels": "below 3.47 eV", "formation_energy_in_r2scan_ev": 3.1, "correction_included_in_hse06_ev": -0.02, "bonds_of_the_added_Ge": "O at 1.70, O at 1.74, O at 1.77, O at 1.80 Å", "unpaired_electrons_tried_in_either_method": [0], "starts": {"HSE06": 1, "r²SCAN": 11}, "largest_force_ev_per_angstrom": 0.021, "relaxed_positions_of_atoms_that_moved_over_0.15_angstrom": {"Al2": [11.54, 7.22, 7.14], "Al4": [4.34, 1.69, 6.64], "Al6": [3.21, 5.41, 9.46], "Al7": [7.08, 9.59, 9.88], "Al8": [3.91, 4.15, 2.09], "Al9": [6.81, 2.55, 5.54], "Al10": [3.23, 8.11, 3.75], "Al12": [4.5, 10.75, 8.58], "Al13": [4.81, 2.86, 10.06], "Al14": [7.63, 3.15, -0.05], "Al19": [3.66, 1.64, 0.36], "Al20": [4.85, 1.37, 3.39], "La22": [5.06, 9.8, 1.06], "La24": [2.38, 7.34, 0.61], "La25": [7.95, 5.71, 7.19], "La26": [3.77, 4.9, 6.31], "La27": [9.45, 8.49, 4.87], "La28": [5.57, 10.06, 5.3], "La29": [9.69, 0.0, 11.24], "La31": [2.11, 8.99, 6.84], "La32": [8.07, 0.48, 3.23], "La33": [9.66, 5.92, 2.08], "La34": [11.5, 5.88, 9.98], "La35": [5.22, 7.5, 8.58], "La37": [7.5, 1.02, 8.23], "La38": [1.19, 1.47, 8.37], "La40": [6.15, 6.76, 3.67], "O42": [6.97, 5.93, 9.31], "O43": [5.35, 9.78, 9.82], "O44": [6.2, 10.97, 2.99], "O45": [9.23, 2.26, 10.77], "O46": [7.17, 8.31, 5.01], "O47": [5.03, 0.45, 7.66], "O48": [7.36, 2.41, 1.49], "O50": [3.17, 6.33, 7.93], "O51": [6.54, 2.72, 9.98], "O52": [7.8, 4.86, 0.44], "O54": [4.1, 6.58, 10.44], "O55": [9.34, 10.27, 6.92], "O57": [8.14, 4.6, 3.41], "O58": [4.0, 3.4, 0.41], "O59": [9.39, 9.92, 1.21], "O60": [11.35, 5.43, 0.76], "O61": [9.32, 4.68, 9.34], "O62": [1.79, 5.1, 10.41], "O66": [9.76, 7.52, 7.18], "O67": [11.74, 3.23, 9.8], "O68": [4.03, 3.95, 9.0], "O69": [9.64, 1.93, 8.14], "O70": [3.36, 6.56, 4.59], "O71": [8.07, 3.72, 5.95], "O72": [6.33, 2.45, 3.84], "O74": [7.95, 11.07, 9.78], "O75": [4.41, 0.86, 1.68], "O76": [11.64, 5.51, 7.53], "O77": [9.12, 7.16, -0.14], "O81": [4.15, 0.98, 5.02], "O83": [3.37, 9.41, 4.87], "O84": [0.44, 7.68, 8.44], "O86": [5.9, 6.08, 6.5], "O88": [4.24, 1.15, 10.04], "O90": [4.59, 8.12, 2.62], "O91": [7.51, 8.63, 8.47], "O92": [3.63, 2.81, 3.2], "O93": [7.06, 9.1, 0.02], "O94": [0.5, -0.33, 7.16], "O95": [4.43, 9.3, 7.38], "O96": [5.47, 3.01, 6.52], "O97": [7.97, 7.58, 2.32], "O98": [1.94, 1.33, 0.21], "O99": [10.41, 0.88, 1.95], "O102": [7.41, 0.94, 5.82], "Ge105": [8.16, 5.5, 10.45]}}, {"charge": "0", "unpaired_electrons": 1, "carriers": "on or beside the defect", "formation_energy_in_r2scan_ev": 6.41, "bonds_of_the_added_Ge": "O at 1.74, O at 1.78, O at 1.85 Å", "atoms_with_most_spin": [{"atom": "Ge105", "spin": 0.54}, {"atom": "O42", "spin": 0.12, "from_the_added_atom_angstrom": 1.7, "bonds": "Ge at 1.74, La at 2.31, La at 2.48 Å"}], "other_minima": [{"uncorrected_energy_over_this_in_hse06_ev": 0.18, "unpaired_electrons": 1}], "unpaired_electrons_tried_in_either_method": [1], "starts": {"HSE06": 3, "r²SCAN": 19}, "largest_force_ev_per_angstrom": 0.026, "relaxed_positions_of_atoms_that_moved_over_0.15_angstrom": {"Al5": [8.49, 8.6, 0.98], "Al7": [7.1, 9.42, 9.8], "Al10": [3.3, 8.14, 3.64], "Al15": [6.83, 3.68, 2.75], "La22": [5.08, 9.86, 1.09], "La25": [8.13, 5.63, 7.41], "La27": [9.5, 8.48, 4.87], "La28": [5.7, 10.12, 5.49], "La31": [2.11, 9.14, 6.71], "La34": [11.22, 5.83, 9.96], "La35": [5.12, 7.23, 8.43], "La40": [6.16, 6.8, 3.83], "O42": [6.9, 5.77, 9.36], "O43": [5.35, 9.44, 9.79], "O46": [7.19, 8.43, 5.04], "O48": [7.29, 2.47, 1.57], "O51": [6.27, 2.71, 10.2], "O52": [7.71, 4.92, 0.59], "O54": [4.05, 6.23, 10.32], "O55": [9.58, 10.0, 6.75], "O59": [9.5, 9.99, 1.18], "O66": [9.9, 7.38, 7.24], "O68": [3.43, 3.3, 9.44], "O70": [3.45, 6.57, 4.45], "O77": [8.95, 7.18, -0.07], "O83": [3.53, 9.39, 4.8], "O90": [4.64, 8.1, 2.48], "O91": [7.6, 8.41, 8.45], "O93": [7.16, 9.28, 0.11], "O95": [4.39, 9.26, 7.41], "O97": [8.04, 7.69, 2.43], "Ge105": [7.33, 5.99, 11.03]}}, {"charge": "−1", "unpaired_electrons": 0, "carriers": "on or beside the defect", "lowest_of_the_charges_tried_at_fermi_levels": "above 3.47 eV", "formation_energy_in_r2scan_ev": 8.21, "correction_included_in_hse06_ev": 0.25, "bonds_of_the_added_Ge": "O at 1.82, O at 1.88, O at 2.06 Å", "unpaired_electrons_tried_in_either_method": [0, 2], "starts": {"HSE06": 2, "r²SCAN": 27}, "largest_force_ev_per_angstrom": 0.013, "relaxed_positions_of_atoms_that_moved_over_0.15_angstrom": {"Al5": [8.54, 8.67, 0.95], "Al7": [7.13, 9.48, 9.81], "Al10": [3.29, 8.13, 3.67], "Al14": [7.48, 3.37, 0.02], "Al15": [6.83, 3.7, 2.72], "La22": [5.14, 9.8, 1.1], "La27": [9.5, 8.46, 4.85], "La28": [5.71, 10.11, 5.51], "La31": [2.12, 9.12, 6.74], "La35": [5.13, 7.2, 8.48], "La40": [6.18, 6.81, 3.83], "O42": [6.91, 5.74, 9.37], "O43": [5.38, 9.45, 9.82], "O46": [7.19, 8.4, 5.11], "O48": [7.28, 2.5, 1.53], "O51": [6.24, 2.76, 10.19], "O52": [7.62, 4.99, 0.63], "O54": [3.97, 6.21, 10.32], "O59": [9.64, 10.0, 1.17], "O61": [9.52, 4.5, 8.87], "O70": [3.41, 6.55, 4.47], "O74": [7.94, 10.98, 9.46], "O77": [8.95, 7.23, -0.03], "O80": [5.45, 4.78, 2.62], "O83": [3.52, 9.37, 4.83], "O90": [4.66, 8.1, 2.55], "O91": [7.61, 8.42, 8.48], "O93": [7.29, 9.62, 0.17], "O95": [4.41, 9.24, 7.44], "O97": [8.06, 7.84, 2.47], "Ge105": [7.04, 6.14, 11.14]}}]}